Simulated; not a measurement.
{"formula": "La2IrGa7", "space_group": "P-4m2", "property": "orbital make-up of the electronic states", "method": {"name": "r²SCAN, with Löwdin's projections of the states", "program": "our DFT code", "known_error": "In our tests on 61 crystals, our DFT code and VASP agreed within 0.05 eV on a centre and 1 point on a share nine times in ten, but another choice of orbitals often changes a share by 10 to 60% of itself, and typically moves a centre by 0.1 eV, or by 0.3 for an early metal's d and 0.7 for a metal's p."}, "notes": ["Our DFT code projects the states on free atoms' orbitals, made orthogonal by Löwdin's method, and our own script averages over energy, so counts and shares are approximate.", "A shell's centre is the mean energy of the middle 80% of its filled states, over all its element's atoms, and its marks are the means around their 10% and 90% points. Its count includes its share of the bonds, so a formally empty shell has one too.", "Energies are from the Fermi level, and states are counted down to −12 eV, or −17 for La 5d, Ga 4s and Ga 4p. A shell may have gaps between its marks, so its centre is a mean and needn't be a level. Weight in a distant band can pull a mark far out, and the centre too.", "Densities of states are of both spins, and are converged to about 5%, except beside narrow peaks and in dips. Those at the Fermi level are averaged over about 0.1 eV, so beside a steep edge they take in its tail.", "The rest of the states lies in shells that aren't named, such as most elements' outer s, or in no orbital, as between the atoms. Most metals' empty p shells aren't projected on, so their neighbours' counts and shares take in part of that weight.", "The d shell of La is wide enough to take in part of the neighbours' states, so its weight in the filled states and at the Fermi level can be too high.", "The f shell of La is empty in the free atom, so its count is mixed in from other states, and its weight in the filled states and at the Fermi level depends much on the projection.", "These states are calculated without spin–orbit coupling, which would split Ir 5d."], "structure": {"cell": {"a": 4.307, "c": 10.635}, "sites": [["La", "2g", 0, 0.5, 0.2448], ["Ir", "1a", 0, 0, 0], ["Ga", "1b", 0.5, 0.5, 0], ["Ga", "1c", 0.5, 0.5, 0.5], ["Ga", "1d", 0, 0, 0.5], ["Ga", "2g", 0, 0.5, 0.6367], ["Ga", "2g", 0, 0.5, 0.8746]], "relaxed_in": "r²SCAN", "starting_structure": "a calculated one from the Alexandria database"}, "values": {"filled_shells": {"La 5d": {"electrons_per_atom": 2.1, "centre_eV": -2.61, "lower_mark_eV": -7.5, "upper_mark_eV": -0.4}, "La 4f": {"electrons_per_atom": 0.2, "centre_eV": -1.66, "lower_mark_eV": -4.8, "upper_mark_eV": -0.2}, "Ir 5d": {"electrons_per_atom": 8.1, "centre_eV": -2.39, "lower_mark_eV": -4.2, "upper_mark_eV": -0.8}, "Ga 4s": {"electrons_per_atom": 1.0, "centre_eV": -7.07, "lower_mark_eV": -10.1, "upper_mark_eV": -2.7}, "Ga 4p": {"electrons_per_atom": 2.1, "centre_eV": -3.65, "lower_mark_eV": -8.3, "upper_mark_eV": -0.9}}, "states_at_the_fermi_level_per_eV_per_atom": 0.37, "mean_states_per_eV_per_atom_in_ranges_from_the_fermi_level": {"−1.5 to 0 eV": 0.46, "−0.3 to 0 eV": 0.39, "0 to 0.3 eV": 0.42, "0 to 1.5 eV": 0.46}, "shares_at_the_fermi_level_percent": {"Ga 4p": 36, "La 5d": 27, "Ir 5d": 19, "Ga 4s": 8, "La 4f": 5, "the rest": 5}, "states_at_the_fermi_level_per_eV_per_atom_of_its_element": {"La 5d": 0.51, "La 4f": 0.093, "Ir 5d": 0.72, "Ga 4s": 0.044, "Ga 4p": 0.19}}, "ground_state": {"method": "r²SCAN", "program": "our DFT code", "energy_above_hull_meV_per_atom": 85, "magnetic_order": "none"}, "notes_on_the_results": {"notes": ["Within 1.5 eV of the Fermi level the density of states, per eV and atom and averaged over about 0.1 eV, is highest (0.79) at the upper end of that range. Within 1.5 eV of the Fermi level it is lowest (0.13) at +0.60 eV."]}, "run_times": {"this_property": ["Our DFT code, r²SCAN single point with density of states (10 atoms, 256 k-points, 1,575-point k-mesh for the density of states): 23 s on 16 vCPUs (AMD EPYC)."]}}